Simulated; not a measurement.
{"formula": "CuNbS3", "space_group": "Pnma", "property": "point defect", "of": {"defect": "V on Nb's site"}, "method": {"name": "DD-RSH-CAM supercell at one k-point, with the atoms held where r²SCAN left them after a search in PBEsol, and corrected for its size", "program": "VASP 6.6.1, with our DFT code for the band gap and the permittivities, and pydefect 0.10.1 for the correction", "known_error": "Only four levels of V to Ni in semiconductors were checked, which were 0.5 eV from measured ones on average and up to 1.2."}, "notes": ["Charges from +2 to −2 were calculated, in a supercell of 60 atoms whose images lie 9.5 Å apart. There, at one mean-value k-point, away from Γ, VASP relaxed 24 defect structures with PBEsol, and then, with r²SCAN, the best at each charge that the defect held. A relaxation stops, often at its first step in the second functional, once it is predicted to gain under 4 meV more in the first or 8 meV in the second, and that gain is counted. One that runs out of steps may have up to 50 meV left. The size correction (after Kumagai and Oba) uses a static permittivity of 9 to 55 by axis, from our DFT code's perturbation theory with r²SCAN. That functional gives this crystal a direct gap of only 0.54 eV, so the permittivity is a rough one, from a coarse k-mesh that avoids the points of high symmetry.", "Where V has a partly filled d or f shell, its levels are less sure, since its structures and spins come from semilocal functionals, and a hybrid too can misplace such a shell.", "An electron that might trap itself beside it wasn't sought. Only the nearest neighbours are listed, so longer bonds may be left out.", "The remaining notes are on the crystal's structure and ground state.", "r²SCAN puts Cu's and Ag's filled d levels too high, so such a compound's gap is typically 0.6 to 1.1 eV too narrow, and can close."], "caution": "Some of these results are doubtful; see the notes after them.", "structure": {"cell": {"a": 9.542, "b": 3.512, "c": 11.926}, "sites": [["Cu", "4c", 0.2287, 0.25, 0.2132], ["Nb", "4c", 0.3944, 0.25, 0.8657], ["S", "4c", 0.277, 0.25, 0.3988], ["S", "4c", 0.4182, 0.25, 0.0986], ["S", "4c", 0.4157, 0.25, 0.6748]], "relaxed_in": "r²SCAN", "starting_structure": "a calculated one from the Open Quantum Materials Database"}, "values": {"host_band_gap_eV": 1.02, "stable_charges": [0, -1], "further_charges_may_be_stable": true, "transition_levels": [{"charges": "0/-1", "above_valence_band_eV": null, "below_conduction_band_eV": null}]}, "ground_state": {"method": "r²SCAN", "program": "our DFT code", "energy_above_hull_meV_per_atom": 0, "magnetic_order": "none"}, "notes_on_the_results": {"notes": ["Those differ slightly, which adds to the error of any difference between the runs, and can by itself fail a check.", "VASP then ran DD-RSH-CAM on two of the defect's structures and on the perfect cell, with the atoms held. Those are the states that were stable in r²SCAN or might become so, with any other spin that lay lowest in PBEsol but that neither of the two could hold, and the hybrid hasn't tested any other charge. The valence-band top is the perfect cell's highest level, moved by r²SCAN's step from its k-point to the true top, and the gap of 1.0 eV is DD-RSH-CAM's by our DFT code. DD-RSH-CAM's share of exact exchange falls from 100% at short range to 8% at long range, which is the inverse of the crystal's electronic permittivity, and is half way between at 0.4 Å. Where a band edge is made of d levels whose shell isn't full, DD-RSH-CAM's gap can be far too wide: by 1 to 3 eV in the monoxides from MnO to NiO (Liu et al., 2020, J. Phys.: Condens. Matter 32, 015502). In our tests it is 0.7 eV too wide in TiO₂, whose shell is empty, and in LiCoO₂, whose cobalt has no moment, it is 6.5 eV where HSE06 gives 4.2. In our tests DD-RSH-CAM gives Cu₂O its measured gap, but makes those of CuCl, CuBr and CuI 0.5 to 0.8 eV too wide.", "As the Fermi level rises through the gap, the defect's charge goes from 0 to −1. (0/−1) isn't settled: at a charge of 0, a further hole may well be held like the one before it, but this method can't show by how much. It isn't known whether the defect can turn positive.", "Counting from the valence-band top, the study from r²SCAN's energies, in HSE06's gap of 1.0 eV, has (0/−1) at 0.73 eV. That puts (0/−1) 0.28 eV below HSE06's conduction-band bottom.", "At a charge of −1, with one unpaired electron and 76% of the atoms' spin on one V, it has 6 S at 2.18 to 2.76 Å and 2 Cu at 2.80 Å, where Nb had 6 S at 2.29 to 2.79 Å and 2 Cu at 2.79 Å.", "These further numbers aren't settled. By DD-RSH-CAM's own states, at 0 and −1, (0/−1) lies 0.09 eV inside the valence band."]}, "run_times": {"this_property": ["Our DFT code, r²SCAN DFPT permittivity and Born charges with their ground state (20 atoms, 96 k-points, 420-point k-mesh for the density and further k-points of its own for the field's response): 3.9 min on 16 vCPUs (Intel Xeon).", "Our DFT code, RPA@r²SCAN dielectric matrix at one q-point with its ground state (20 atoms, 3 k-points, 1,667 empty bands, 150 eV screening cutoff): 33 s on 16 vCPUs (AMD EPYC).", "Our DFT code, DD-RSH-CAM single point (20 atoms, 48 k-points): 74 s on 32 vCPUs (AMD EPYC).", "Our DFT code, DD-RSH-CAM's screened stand-in single point with band energies (20 atoms, 48 k-points, bands at 3 k-points): 5.6 min on 32 vCPUs (Intel Xeon).", "Our DFT code, r²SCAN single point (20 atoms, 24 k-points): 18 s on 4 vCPUs (Intel Xeon).", "Our DFT code, HSE06 single point with band energies (20 atoms, 48 k-points, bands at 3 k-points): 2.5 min on 32 vCPUs (Intel Xeon).", "Our DFT code, r²SCAN single point with band energies (20 atoms, 48 k-points, bands at 4 k-points): 21 s on 4 vCPUs (Intel Xeon).", "Our DFT code, r²SCAN DFPT permittivity and Born charges with their ground state (20 atoms, 24 k-points): 5.8 min on 16 vCPUs (Intel Xeon).", "Our DFT code, r²SCAN DFPT Γ-point phonons with their ground state (20 atoms, 24 k-points): 45 min on 16 vCPUs (Intel Xeon).", "pydefect, finite-size charge corrections, 23 runs: 2 to 3 s each on 4 vCPUs (AMD EPYC), summing to 53 s.", "Its runs, timed or not, include those on the perfect crystal, and the semilocal search for the defect's structures."]}}